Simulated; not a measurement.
{"formula": "Ba2Fe2OSe2F2", "space_group": "I4/mmm", "property": "magnetic ordering temperature, exchange couplings and magnons", "method": {"name": "r²SCAN fit to collinear orders' energies, with a classical Monte Carlo", "program": "The DFT code and UppASD 6.0.2", "known_error": "On insulators in our tests, it came within a quarter of the measured ordering temperature for 8 of 17, and was mostly too high."}, "notes": ["Those differ slightly, which adds to the error of any difference between the runs, and can by itself fail a check.", "The couplings are from the energies of collinear orders, with the relaxed crystal held. 13 runs were made, in cells of up to 36 atoms. The k-meshes have 32 to 100 points.", "The Curie–Weiss temperature is much rougher than an ordering temperature, and can have the wrong sign where couplings compete.", "A coupling's neighbours are the number of such pairs that an atom of its first site has, on average.", "With the same couplings, quantum spins S would have mean-field and Curie–Weiss temperatures (S + 1)/S times as large as these classical ones.", "For Cr, Mn, Fe and Ni, r²SCAN's couplings are about 1.2 to 2.2 times too strong (judging by Alaei et al., arXiv:2504.15764). Classical spins order too low, which partly hides that in the temperature.", "The remaining notes are on the crystal's structure and ground state.", "r²SCAN can choose the wrong magnetic order, or give one to a crystal that really has none.", "r²SCAN puts the magnetic metals Cr, Fe and Co too low in energy beside many of their compounds, so this crystal's energy above the hull may be too high."], "caution": "Some of these results are doubtful; see the notes after them.", "values": {"neel_temperature_K": 93, "mean_field_temperature_K": 267, "curie_weiss_temperature_K": -130, "model_keeps_the_order": true, "magnon_bandwidth_meV": 45, "fastest_magnon_speed_km_per_s": 15, "mean_spins_with_what_they_induce_μB": {"Fe": 4.0}, "chief_couplings": [{"pair": "Fe–Fe", "distance_Å": 2.95, "neighbours": 4, "spins": "half opposed", "J_meV": -1.3}, {"pair": "Fe–Fe", "distance_Å": 4.17, "neighbours": 2, "spins": "opposed", "J_meV": -25.7}, {"pair": "Fe–Fe", "distance_Å": 4.17, "neighbours": 2, "spins": "parallel", "J_meV": 10.1}, {"pair": "Fe–Fe", "distance_Å": 5.9, "neighbours": 4, "spins": "opposed", "J_meV": 0.7}]}, "structure": {"cell": {"a": 4.175, "c": 19.726}, "sites": [["Ba", "4e", 0, 0, 0.1695], ["Fe", "4c", 0, 0.5, 0], ["O", "2a", 0, 0, 0], ["Se", "4e", 0, 0, 0.4116], ["F", "4d", 0, 0.5, 0.25]], "relaxed_in": "r²SCAN", "starting_structure": "a measured one from the Crystallography Open Database"}, "ground_state": {"method": "r²SCAN", "program": "dft", "energy_above_hull_meV_per_atom": 31, "magnetic_order": "antiferromagnetic"}, "notes_on_the_results": {"notes": ["They are fitted to E = −Σ J e·e over pairs of unit vectors, so a positive J favours parallel spins. There are 5 couplings, out to 9.9 Å, which take in those of longer bonds. Of the couplings, 1 is too small to tell from none, and taken as none. The fit has no separate term for one bond within that reach. The fit misses the energies by 0.30 meV per spin, where those energies span 60 meV per spin.", "All of one atom's couplings add up to: Fe +69.1 meV. In such a sum each counts as positive where it favours this order. In the model, parallel spins lie 51 meV per spin above this order, with the structure held.", "In the model this order is stable against every small turn, so no spiral, canting or other order lies lower.", "In one direction its order has next to no stiffness, since its layers or chains are hardly coupled or since couplings cancel, and a lone layer or chain of such spins never quite orders. So the Monte Carlo's figure is only an estimate: the temperature at which the order spreads across the finite sample that was simulated, or across one of its layers. Whether and where the real crystal orders would depend on its anisotropy and on quantum fluctuations, which are left out.", "The magnons are from linear spin-wave theory without anisotropy. The lowest branch's long waves travel at up to 9.3 km/s. Another branch, with little or no gap, reaches 15 km/s, by the same theory in our own scripts. The second is taken as the magnons' speed.", "The remaining notes are on the crystal's structure and ground state.", "Without a U, the gap in r²SCAN of a compound with moments on an open d shell can be several times too narrow."]}, "run_times": {"this_property": ["r²SCAN single point, 6 runs (spin-polarised): from 8 s (18 atoms, 75 k-points) to 18 s (36 atoms, 32 k-points) on 16 vCPUs (AMD EPYC), summing to 72 s.", "r²SCAN single point, 2 runs (spin-polarised): 16 s (9 atoms, 100 k-points) and 19 s (18 atoms, 50 k-points) on 4 vCPUs (AMD EPYC).", "r²SCAN single point, 3 runs (spin-polarised): from 21 s (9 atoms, 100 k-points) to 50 s (18 atoms, 50 k-points) on 4 vCPUs (AMD EPYC), summing to 99 s.", "r²SCAN single point, 2 runs (spin-polarised): 27 s (18 atoms, 75 k-points) and 56 s (36 atoms, 32 k-points) on 16 vCPUs (AMD EPYC).", "UppASD, classical Heisenberg Monte Carlo temperature scan with the model's ground state and spin waves (8 spins and 48 couplings per cell, supercells of some thousands of spins): 41 s on 16 vCPUs (Intel Xeon).", "Together these used 61 vCPU-minutes."]}}